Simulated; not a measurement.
{"material": "amorphous SiO₂/largely crystalline HfO₂ with an oxide layer of 75% Lu and 25% Zr", "family": "dipole layers between amorphous silica and largely crystalline hafnia", "design": {"dopant": "Lu", "codopant": "Zr", "share": 25}, "added_cations_1e14_per_cm2": {"Lu": 5.44, "Zr": 1.81}, "method": "Learned potentials made this structure. NEP89 quenched the two films, and PET-MAD relaxed them, and then, with every mass set to 25 u, melted the middle of the stack at 5000 K, held it at 3200 K for 4.5 ps, cooled it to 1400 K in 9 ps and then to 100 K, and relaxed it. r²SCAN at 500 eV (PAW, Γ point, dipole correction) then relaxed it for up to 12 steps, towards 0.12 eV/Å. Atoms tagged 0 stayed where the potentials put them, and those tagged 2 moved as one body. The undoped stacks' and crystalline oxides' values were calculated beforehand in the DFT code, with the same PAW files. A threshold shift is the vacuum step of a blank, which is the same stack with a layer of HfO₂, less this stack's.", "check_against_measurements": "This method missed its check: for six elements, differences between mean shifts were 0.32 V off, where 0.25 was allowed and predicting no change gives 0.44. That supports a large change's direction, and not its size. The other quantities are unchecked. No measured shift was compared for Lu. No measured shift was compared for Zr.", "limits": "There is no silicon channel, gate metal or fixed charge, and the layer was put at the interface by hand. The potentials have no explicit long-range electrostatics. PET-MAD's energies favour large dipoles more than r²SCAN's do, so it probably exaggerates differences between layers. The slab's free faces can set its gap. The melt's height is fixed by an assumed volume for each oxide, which the added thickness mostly repeats.", "note": "This is one small glass. Its step scatters from glass to glass by 0.6 to 1.2 V, depending on the layer, so only the mean of many is a prediction. A state's shares are as the DFT code divides it among the atoms, and another division would give other shares.", "zero_of_the_shifts": "The blank only adds HfO₂ to HfO₂, which should shift nothing, yet its vacuum step lies 0.26 ± 0.05 V from that of the stack with no layer, for an unknown cause. So the zero of these shifts is unsure by about that much, and those from the blank were mostly more negative than the measured ones. This layer's mean shift is negative from the blank and positive from the stack with no layer, so the calculation doesn't show which way it moves a threshold.", "threshold_shift_of_all_cells_V": {"mean": -0.255, "standard_error": 0.071, "cells": 127, "mean_from_the_stack_with_no_layer": 0.009}, "r2SCAN": {"vacuum_step_hafnia_less_silica_eV": -0.422, "slab_gap_eV": 3.547, "highest_filled_state_shares": {"O": 0.94, "Si": 0.0, "Hf": 0.04, "Lu": 0.02, "Zr": 0.0}, "lowest_empty_state_shares": {"O": 0.51, "Si": 0.49, "Hf": 0.0, "Lu": 0.0, "Zr": 0.0}, "threshold_shift_V": -1.222, "largest_force_left_eV_per_angstrom": 0.065, "dopants": {"Lu": {"effective_coordination_number": 5.75, "oxygen_bond_angstrom": 2.244, "share_of_its_oxygens_on_Si": 0.52, "share_of_its_oxygens_on_Hf": 0.52}, "Zr": {"effective_coordination_number": 5.0, "oxygen_bond_angstrom": 2.054, "share_of_its_oxygens_on_Si": 0.55, "share_of_its_oxygens_on_Hf": 0.36}}, "Si_O_Si_bridges": 38, "oxygens_on_one_Si": 19, "O_O_bonds": 0}, "structure_from_the_learned_potentials": {"cell_angstrom": [10.5, 10.5, 29.0], "elements": "O Si Si O O Si Si O O Si O O Si O O O O O Si O O O O O O O O O Si O O Si O O O Si Si O O O Si O O O Si O O Si O O Si Si Si O Si O O O O Si O O Si Si Si O Si Si O O O O O O Hf O Hf Hf O O O O Hf Hf O Hf O O O O O O Hf Hf O O Hf Hf O O Hf O O Hf Hf O O O O Hf Hf O O Hf O O Hf O O O O O Hf O O Hf O Hf O Hf O O O O Hf O O O Hf O O O O Hf O O Lu Lu O O Lu Zr O O Lu O O O Lu O O Zr Lu O O", "tags": "011101000001011010001111010101010000000011110111101000111001010111011001112211222121221112221211221122122221111211211122121212111222221211221121111111111111111111111", "positions_angstrom": [[0.079, 10.281, 7.753], [7.589, 2.996, 14.543], [7.491, 4.556, 11.735], [1.08, 3.44, 9.89], [1.404, 2.57, 7.549], [6.956, 2.833, 9.164], [5.028, 10.358, 7.117], [2.867, 2.865, 5.439], [10.083, 4.404, 7.773], [9.795, 4.608, 6.161], [2.537, 8.238, 8.521], [7.534, 3.658, 13.058], [1.362, 2.436, 5.928], [10.107, 9.551, 12.571], [3.806, 0.568, 10.674], [9.0, 10.304, 5.594], [0.599, 7.218, 12.472], [5.268, 10.115, 8.696], [1.043, 3.939, 8.349], [8.203, 4.44, 5.81], [8.462, 9.64, 9.823], [5.952, 5.075, 11.545], [1.454, 1.127, 11.347], [0.481, 8.748, 10.154], [4.459, 1.349, 6.814], [2.256, 9.161, 11.941], [0.972, 0.906, 5.537], [6.102, 9.909, 11.059], [0.024, 10.211, 6.116], [4.55, 7.177, 12.161], [4.045, 9.175, 6.584], [2.548, 0.269, 14.674], [6.815, 3.069, 7.593], [0.403, 8.743, 5.594], [2.076, 5.134, 7.954], [9.358, 0.05, 8.805], [3.682, 5.298, 8.176], [0.218, 3.483, 5.401], [10.279, 6.094, 5.711], [7.656, 1.917, 5.474], [4.438, 5.729, 11.355], [1.325, 5.322, 14.036], [6.214, 2.125, 14.656], [3.093, 5.189, 12.105], [0.621, 7.326, 6.334], [4.172, 5.479, 9.727], [5.954, 1.822, 9.814], [5.266, 0.343, 10.103], [8.068, 0.648, 12.145], [2.228, 7.192, 6.124], [0.67, 8.713, 11.771], [4.264, 2.882, 6.285], [7.805, 0.562, 6.339], [8.265, 0.832, 7.884], [2.704, 0.241, 11.797], [3.698, 0.387, 15.815], [7.696, 3.756, 10.188], [6.435, 10.212, 6.335], [4.238, 3.925, 7.542], [1.176, 5.196, 15.646], [4.31, 6.599, 7.422], [1.24, 6.274, 10.09], [3.308, 7.849, 7.133], [0.336, 2.166, 10.783], [1.161, 7.589, 9.211], [9.902, 1.308, 9.752], [7.058, 3.302, 6.022], [7.724, 9.855, 11.308], [1.155, 6.804, 16.138], [5.545, 3.432, 5.406], [0.199, 7.421, 7.919], [8.899, 2.003, 14.657], [9.77, 7.312, 20.025], [1.574, 2.012, 17.628], [4.213, 3.792, 22.073], [0.331, 3.795, 23.548], [5.763, 9.028, 19.459], [0.364, 8.756, 16.118], [5.628, 5.547, 21.591], [3.099, 5.542, 21.785], [2.773, 0.291, 23.596], [9.414, 2.184, 17.881], [6.876, 2.041, 23.174], [0.504, 5.537, 19.549], [8.35, 5.542, 21.786], [6.877, 9.04, 23.174], [1.729, 7.103, 19.167], [9.679, 0.328, 19.802], [1.746, 3.92, 19.362], [8.022, 7.29, 23.598], [5.582, 3.795, 23.546], [5.626, 2.045, 21.588], [3.27, 3.774, 18.076], [1.628, 9.039, 23.175], [6.626, 9.785, 14.766], [9.757, 3.779, 19.947], [1.627, 5.541, 23.176], [4.214, 7.292, 22.075], [9.821, 8.784, 17.98], [10.466, 4.15, 16.004], [1.627, 2.041, 23.174], [0.332, 0.295, 23.547], [7.105, 5.803, 17.905], [9.465, 3.792, 22.074], [9.464, 7.293, 22.074], [0.331, 7.296, 23.55], [0.377, 2.046, 21.59], [7.298, 8.943, 17.943], [7.301, 6.564, 14.074], [8.344, 7.291, 18.51], [5.69, 5.619, 19.459], [3.1, 9.041, 21.786], [9.651, 5.674, 18.038], [5.724, 0.674, 15.82], [8.023, 0.29, 23.596], [1.654, 0.272, 19.645], [8.339, 4.119, 17.72], [4.51, 3.783, 19.917], [2.772, 7.289, 23.598], [3.099, 2.043, 21.785], [7.001, 7.311, 19.934], [8.349, 9.042, 21.786], [8.447, 0.137, 18.159], [2.773, 3.791, 23.599], [4.434, 2.116, 17.864], [9.463, 0.293, 22.073], [4.477, 0.279, 19.908], [5.817, 1.956, 19.417], [4.563, 9.082, 17.818], [4.212, 0.292, 22.073], [5.581, 0.296, 23.547], [0.378, 5.546, 21.591], [8.35, 2.043, 21.784], [5.581, 7.295, 23.549], [0.779, 8.92, 19.445], [0.378, 9.045, 21.59], [1.842, 9.125, 17.563], [1.451, 1.43, 14.814], [6.878, 5.541, 23.175], [5.628, 9.045, 21.591], [4.53, 7.313, 19.938], [6.878, 1.181, 17.331], [8.023, 3.791, 23.598], [0.443, 2.052, 19.414], [4.067, 7.412, 15.069], [7.027, 0.312, 19.678], [8.728, 10.413, 14.025], [5.801, 7.926, 13.847], [7.689, 3.92, 15.87], [3.333, 0.517, 13.257], [3.328, 7.372, 17.241], [8.879, 7.184, 13.208], [8.747, 5.588, 11.792], [1.798, 9.318, 14.748], [3.149, 0.289, 18.112], [9.804, 0.104, 16.203], [4.296, 5.532, 17.993], [6.979, 3.579, 19.1], [2.697, 7.017, 13.508], [2.48, 4.62, 16.426], [7.691, 8.522, 12.298], [0.077, 2.098, 16.044], [0.868, 5.004, 11.765], [10.314, 3.104, 11.94], [9.394, 8.268, 14.851]]}, "structure_after_r2SCAN": {"cell_angstrom": [10.5, 10.5, 29.0], "elements": "O Si Si O O Si Si O O Si O O Si O O O O O Si O O O O O O O O O Si O O Si O O O Si Si O O O Si O O O Si O O Si O O Si Si Si O Si O O O O Si O O Si Si Si O Si Si O O O O O O Hf O Hf Hf O O O O Hf Hf O Hf O O O O O O Hf Hf O O Hf Hf O O Hf O O Hf Hf O O O O Hf Hf O O Hf O O Hf O O O O O Hf O O Hf O Hf O Hf O O O O Hf O O O Hf O O O O Hf O O Lu Lu O O Lu Zr O O Lu O O O Lu O O Zr Lu O O", "tags": "011101000001011010001111010101010000000011110111101000111001010111011001112211222121221112221211221122122221111211211122121212111222221211221121111111111111111111111", "positions_angstrom": [[0.079, 10.281, 7.753], [7.678, 2.97, 14.402], [7.55, 4.597, 11.657], [1.08, 3.438, 9.881], [1.404, 2.57, 7.549], [6.976, 2.854, 9.156], [5.028, 10.358, 7.117], [2.867, 2.865, 5.439], [10.083, 4.404, 7.773], [9.795, 4.608, 6.161], [2.537, 8.238, 8.521], [7.59, 3.67, 12.947], [1.362, 2.436, 5.928], [10.156, 9.556, 12.53], [3.744, 0.673, 10.463], [9.0, 10.304, 5.594], [0.661, 7.24, 12.428], [5.268, 10.115, 8.696], [1.043, 3.939, 8.349], [8.203, 4.44, 5.81], [8.417, 9.64, 9.78], [6.018, 5.13, 11.478], [1.433, 1.149, 11.326], [0.415, 8.735, 10.11], [4.459, 1.349, 6.814], [2.288, 9.182, 11.731], [0.972, 0.906, 5.537], [6.048, 9.98, 11.076], [0.024, 10.211, 6.116], [4.578, 7.207, 12.093], [4.045, 9.175, 6.584], [2.675, 0.235, 14.423], [6.815, 3.069, 7.593], [0.403, 8.743, 5.594], [2.076, 5.134, 7.954], [9.358, 0.05, 8.805], [3.682, 5.298, 8.176], [0.218, 3.483, 5.401], [10.279, 6.094, 5.711], [7.656, 1.917, 5.474], [4.493, 5.749, 11.314], [1.332, 5.235, 13.867], [6.309, 2.093, 14.518], [3.166, 5.184, 12.063], [0.621, 7.326, 6.334], [4.206, 5.476, 9.701], [5.981, 1.849, 9.807], [5.25, 0.396, 10.068], [8.102, 0.666, 12.066], [2.228, 7.192, 6.124], [0.707, 8.723, 11.715], [4.264, 2.882, 6.285], [7.805, 0.562, 6.339], [8.265, 0.832, 7.884], [2.719, 0.26, 11.622], [3.78, 0.374, 15.581], [7.743, 3.793, 10.134], [6.435, 10.212, 6.335], [4.238, 3.925, 7.542], [1.268, 5.133, 15.471], [4.31, 6.599, 7.422], [1.289, 6.286, 10.066], [3.308, 7.849, 7.133], [0.309, 2.173, 10.773], [1.163, 7.597, 9.199], [9.892, 1.316, 9.735], [7.058, 3.302, 6.022], [7.682, 9.884, 11.255], [1.336, 6.756, 15.888], [5.545, 3.432, 5.406], [0.199, 7.421, 7.919], [8.991, 1.984, 14.494], [9.983, 7.294, 19.704], [1.762, 1.943, 17.327], [4.425, 3.766, 21.736], [0.544, 3.769, 23.21], [5.998, 9.021, 19.142], [0.543, 8.706, 15.872], [5.841, 5.521, 21.253], [3.311, 5.516, 21.448], [2.985, 0.265, 23.258], [9.61, 2.11, 17.62], [7.089, 2.015, 22.836], [0.733, 5.529, 19.225], [8.562, 5.516, 21.448], [7.09, 9.015, 22.836], [1.946, 7.098, 18.876], [9.913, 0.266, 19.5], [1.954, 3.897, 19.022], [8.234, 7.265, 23.26], [5.794, 3.769, 23.208], [5.838, 2.019, 21.25], [3.492, 3.721, 17.749], [1.84, 9.014, 22.837], [6.692, 9.784, 14.682], [9.954, 3.776, 19.581], [1.84, 5.515, 22.838], [4.427, 7.266, 21.737], [10.019, 8.778, 17.7], [10.553, 4.104, 15.878], [1.84, 2.015, 22.836], [0.544, 0.269, 23.209], [7.338, 5.768, 17.615], [9.677, 3.766, 21.736], [9.676, 7.268, 21.736], [0.543, 7.271, 23.212], [0.589, 2.02, 21.252], [7.504, 8.932, 17.64], [7.353, 6.567, 13.967], [8.544, 7.277, 18.202], [5.925, 5.556, 19.115], [3.312, 9.015, 21.448], [9.879, 5.7, 17.738], [5.793, 0.695, 15.726], [8.235, 0.265, 23.258], [1.866, 0.267, 19.395], [8.606, 4.1, 17.496], [4.705, 3.724, 19.57], [2.985, 7.263, 23.26], [3.311, 2.018, 21.447], [7.203, 7.286, 19.622], [8.562, 9.017, 21.448], [8.662, 0.115, 17.89], [2.986, 3.765, 23.261], [4.67, 2.059, 17.481], [9.676, 0.267, 21.735], [4.703, 0.281, 19.585], [6.06, 1.922, 19.088], [4.813, 9.166, 17.488], [4.425, 0.267, 21.735], [5.793, 0.27, 23.209], [0.591, 5.521, 21.253], [8.562, 2.017, 21.446], [5.793, 7.269, 23.211], [0.964, 8.928, 19.162], [0.59, 9.019, 21.252], [2.036, 9.114, 17.299], [1.569, 1.393, 14.5], [7.09, 5.515, 22.837], [5.84, 9.019, 21.253], [4.72, 7.301, 19.515], [7.08, 1.203, 17.139], [8.236, 3.765, 23.26], [0.658, 2.031, 19.101], [4.169, 7.394, 14.978], [7.271, 0.278, 19.426], [8.744, 10.379, 13.946], [5.858, 7.946, 13.774], [7.807, 3.9, 15.705], [3.483, 0.473, 13.026], [3.572, 7.396, 17.155], [8.919, 7.196, 13.096], [8.818, 5.616, 11.699], [1.947, 9.268, 14.478], [3.317, 0.287, 17.846], [9.984, 0.067, 15.927], [4.525, 5.451, 17.646], [7.19, 3.591, 18.866], [2.745, 6.979, 13.472], [2.593, 4.505, 16.145], [7.699, 8.548, 12.224], [0.234, 2.051, 15.769], [0.901, 4.988, 11.717], [10.284, 3.123, 11.912], [9.468, 8.19, 14.77]]}, "run_times": ["melt and quench of 2 cells with the learned potential PET-MAD, 64 runs (165 atoms): 2,137 to 4,841 s each on 4 vCPUs (AMD EPYC, Intel Xeon).", "r²SCAN relaxation, 127 runs (165 atoms): 140 to 736 s each on 16 vCPUs (AMD EPYC, Intel Xeon).", "HSE06 single point, 4 runs (165 atoms): 404 to 910 s each on 16 vCPUs (AMD EPYC, Intel Xeon)."]}